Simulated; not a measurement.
{"formula": "Li2ZrSnSe4", "space_group": "P2/m", "property": "Mössbauer parameters", "of": {"nucleus": "119Sn"}, "method": {"name": "r²SCAN", "program": "our DFT code", "known_error": "In our tests its isomer shifts missed 27 measured ones by 0.12 mm/s on average, and its splittings were typically a quarter off, and too large for tin(II)."}, "notes": ["The parameters are for atoms at rest. Velocities are for the γ ray of 23.87 keV. The splitting has the sign of eQVzz, for the excited level's tabulated quadrupole moment Q of −132 mb (Stone, IAEA, INDC(NDS)-0833, 2021).", "The isomer shift is against CaSnO₃ or SnO₂, from the density at the nucleus by a straight line that is fitted to the measured shifts of 27 sites. How well it ranks similar crystals hasn't been tested.", "Spin–orbit coupling is left out, which can move the gradients at and beside Sn. In our tests it moved some heavy elements' by next to nothing, and Bi's in Bi₂Se₃ by over half."], "structure": {"cell": {"a": 6.781, "b": 3.948, "c": 7.136, "beta": 109.93}, "sites": [["Li", "1a", 0, 0, 0], ["Li", "1f", 0, 0.5, 0.5], ["Zr", "1e", 0.5, 0.5, 0], ["Sn", "1g", 0.5, 0, 0.5], ["Se", "2m", 0.2566, 0, 0.7641], ["Se", "2n", 0.2502, 0.5, 0.2226]], "relaxed_in": "r²SCAN", "starting_structure": "a calculated one from the Alexandria database"}, "values": {"sites": {"Sn": {"isomer_shift_mm_per_s": 3.67, "quadrupole_splitting_mm_per_s": -0.18, "Vzz_1e21_V_per_m2": 2.21, "asymmetry": 0.1, "Vzz_axis": "towards a neighbouring Se"}}}, "ground_state": {"method": "r²SCAN", "program": "our DFT code", "energy_above_hull_meV_per_atom": 55, "magnetic_order": "none"}, "repeats": [{"of": "a Mössbauer calculation", "report": ["Mössbauer parameters of ¹¹⁹Sn, by VASP in r²SCAN, for the crystal at rest and without moments. Every atom is held where it was in our DFT code's calculation of the quadrupole splitting.", "Sn: quadrupole splitting −0.17 mm/s, from Vzz = +2.09 towards a neighbouring Se and η = 0.23.", "Vzz is in 10²¹ V/m², and the splitting is for Q = −132 mb.", "Spin–orbit coupling is left out, which can move the gradients at and beside Sn.", "By ABINIT in r²SCAN, with every atom held where it was in our DFT code's calculation, the isomer shift of ¹¹⁹Sn is +3.68 mm/s at Sn. ABINIT freezes the core electrons, so it has a straight-line calibration of its own, which misses 27 measured sites by 0.12 mm/s on average.", "ABINIT's shift is for our DFT code's structure, and comes from a line of its own, fitted to nearly the same measured crystals. The number of sites follows from the structure, which the repeat holds, so it isn't checked."]}], "notes_on_the_results": {"notes": ["By Löwdin's projections, Sn's valence shell holds 1.84 s and 1.74 p electrons, of which the p orbital along the axis of Vzz holds 0.57 electrons, and the two across it 0.59 each on average. These counts move charge from anions to cations, so they compare only between sites with like neighbours, and to about 0.03 electron. In our tests an imbalance of under 0.2 electron followed the gradient poorly. In a few test crystals an s electron was worth about +3.6 mm/s of shift, and a p electron −0.4."]}, "run_times": {"this_property": ["Our DFT code, r²SCAN single point with electric field gradients, 2 runs (8 atoms): 23 s (1,008 k-points) and 41 s (2,244 k-points) on 16 vCPUs (Intel Xeon).", "Our DFT code, r²SCAN single point (8 atoms, 490 k-points): 12 s on 16 vCPUs (Intel Xeon).", "Together these used 20 vCPU-minutes."]}}